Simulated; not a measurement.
{"material": "amorphous SiO₂/largely crystalline HfO₂ with an oxide layer of 50% Tb and 50% Ti", "family": "dipole layers between amorphous silica and largely crystalline hafnia", "design": {"dopant": "Tb", "codopant": "Ti", "share": 50}, "added_cations_1e14_per_cm2": {"Tb": 3.63, "Ti": 3.63}, "method": "Learned potentials made this structure. NEP89 quenched the two films, and PET-MAD relaxed them, and then, with every mass set to 25 u, melted the middle of the stack at 5000 K, held it at 3200 K for 4.5 ps, cooled it to 1400 K in 9 ps and then to 100 K, and relaxed it. r²SCAN in our DFT code at 500 eV (PAW, Γ point, dipole correction) then relaxed it for up to 12 steps, towards 0.12 eV/Å. Atoms tagged 0 stayed where the potentials put them, and those tagged 2 moved as one body. The undoped stacks' and crystalline oxides' values were calculated beforehand in our DFT code, with the same PAW files. A threshold shift is the vacuum step of a blank, which is the same stack with a layer of HfO₂, less this stack's. The learned potential is poor for open 4f shells, so it melted Y in place of Tb, and only the DFT relaxation tells the two apart. There Tb is trivalent, with its 4f electrons held in the core, so their levels are left out of the gap.", "check_against_measurements": "This method missed its check: for six elements, differences between mean shifts were 0.32 V off, where 0.25 was allowed and predicting no change gives 0.44. That supports a large change's direction, and not its size. The other quantities are unchecked. No measured shift was compared for Tb. Measured with Ti alone, in other stacks: about +0.25 V for 1 nm of its oxide (Maeng et al., Applied Physics Letters 96, 082905, 2010).", "limits": "There is no silicon channel, gate metal or fixed charge, and the layer was put at the interface by hand. The potentials have no explicit long-range electrostatics. PET-MAD's energies favour large dipoles more than r²SCAN's do, so it probably exaggerates differences between layers. The slab's free faces can set its gap. The melt's height is fixed by an assumed volume for each oxide, which the added thickness mostly repeats.", "note": "This is one small glass. Its step scatters from glass to glass by 0.6 to 1.2 V, depending on the layer, so only the mean of many is a prediction. A state's shares are as our DFT code divides it among the atoms, and another division would give other shares.", "caution": "Some of these results are doubtful; see the notes after them.", "zero_of_the_shifts": "The blank only adds HfO₂ to HfO₂, which should shift nothing, yet its vacuum step lies 0.26 ± 0.05 V from that of the stack with no layer, for an unknown cause. So the zero of these shifts is unsure by about that much, and those from the blank were mostly more negative than the measured ones. This layer's mean shift is negative from the blank and positive from the stack with no layer, so the calculation doesn't show which way it moves a threshold.", "threshold_shift_of_all_cells_V": {"mean": -0.234, "standard_error": 0.068, "cells": 128, "mean_from_the_stack_with_no_layer": 0.031}, "r2SCAN": {"vacuum_step_hafnia_less_silica_eV": -1.961, "slab_gap_eV": 3.528, "highest_filled_state_shares": {"O": 0.94, "Si": 0.02, "Hf": 0.0, "Tb": 0.02, "Ti": 0.01}, "lowest_empty_state_shares": {"O": 0.2, "Si": 0.02, "Hf": 0.0, "Tb": 0.0, "Ti": 0.78}, "threshold_shift_V": 0.666, "largest_force_left_eV_per_angstrom": 0.182, "dopants": {"Tb": {"effective_coordination_number": 4.74, "oxygen_bond_angstrom": 2.253, "share_of_its_oxygens_on_Si": 0.3, "share_of_its_oxygens_on_Hf": 0.45}, "Ti": {"effective_coordination_number": 4.13, "oxygen_bond_angstrom": 1.847, "share_of_its_oxygens_on_Si": 0.24, "share_of_its_oxygens_on_Hf": 0.41}}, "Si_O_Si_bridges": 44, "oxygens_on_one_Si": 8, "O_O_bonds": 0}, "structure_from_the_learned_potentials": {"cell_angstrom": [10.5, 10.5, 29.0], "elements": "O O Si O O O O Si O O O Si O O O Si O Si Si O O O O O O O Si O Si Si O O O Si O O Si O Si O Si O O O O Si O O Si O Si O O O O Si O O Si O O Si Si O O Si Si O Si Si O O O O Hf O O O O O O O O O Hf Hf O Hf Hf O O Hf O Hf O O O Hf O Hf Hf O O O O O O Hf Hf O O O Hf Hf O O Hf O Hf O O Hf O O O Hf O O O O Hf Hf O Hf O O O Hf O O O O Hf Hf O Tb O O O Ti O Ti O Tb O Ti O O O Tb O Ti O Tb O O", "tags": "1000100110000110010010110010011010101111100110011111001110000100111100112212111222122212111221121121212122212211121212112222122111122211211121211111111111111111111111", "positions_angstrom": [[6.542, 9.003, 9.958], [10.329, 9.98, 5.508], [3.38, 1.358, 6.211], [6.757, 5.049, 8.405], [0.279, 9.465, 10.312], [6.169, 8.656, 5.708], [4.841, 9.188, 7.89], [3.966, 8.84, 11.739], [5.384, 5.044, 12.774], [3.032, 5.545, 5.283], [8.821, 7.913, 5.584], [7.364, 7.682, 6.252], [7.902, 3.769, 6.436], [8.776, 7.398, 9.993], [3.464, 1.704, 10.443], [0.332, 0.782, 6.327], [10.494, 8.426, 7.616], [4.363, 2.007, 9.135], [10.331, 9.633, 8.706], [9.469, 2.91, 8.432], [8.984, 4.805, 10.366], [4.723, 3.605, 9.032], [5.357, 5.964, 10.354], [5.569, 0.891, 9.249], [10.488, 4.592, 6.728], [1.016, 7.548, 5.318], [10.073, 3.76, 9.763], [3.54, 8.05, 5.946], [9.413, 3.357, 6.872], [5.819, 6.355, 11.883], [0.151, 2.735, 13.842], [0.295, 0.471, 7.93], [0.179, 2.936, 11.035], [10.304, 8.426, 5.986], [5.153, 7.811, 12.263], [1.853, 0.997, 5.891], [10.078, 9.694, 11.834], [7.456, 6.385, 11.949], [3.621, 1.41, 12.028], [7.242, 3.138, 13.297], [0.582, 2.104, 12.379], [9.912, 2.078, 6.004], [6.963, 6.157, 5.948], [6.451, 3.639, 10.853], [0.84, 4.633, 9.201], [3.625, 4.202, 6.049], [1.872, 6.428, 7.449], [2.634, 7.905, 11.716], [7.878, 8.492, 9.235], [4.056, 9.328, 10.216], [5.854, 4.573, 9.662], [10.26, 0.744, 12.215], [3.558, 1.579, 7.818], [3.666, 2.724, 5.36], [4.772, 2.405, 12.607], [5.289, 9.778, 9.302], [3.904, 10.331, 12.482], [4.324, 0.111, 5.744], [2.386, 6.914, 5.965], [5.187, 4.408, 6.417], [7.48, 7.823, 7.851], [8.859, 6.247, 11.123], [4.714, 9.126, 6.289], [2.556, 3.998, 7.273], [8.637, 9.168, 12.254], [0.959, 3.451, 15.155], [5.98, 3.527, 12.429], [2.17, 1.85, 12.603], [6.7, 4.818, 6.794], [1.29, 4.928, 7.684], [10.203, 6.444, 12.023], [8.729, 9.821, 8.917], [6.384, 5.773, 23.652], [1.134, 8.527, 21.892], [2.894, 3.415, 18.437], [1.126, 5.8, 21.701], [0.822, 7.681, 18.817], [9.699, 2.037, 19.535], [6.636, 4.037, 16.059], [4.638, 8.529, 21.88], [4.637, 0.554, 21.695], [6.385, 0.523, 23.648], [8.151, 10.008, 18.042], [2.882, 5.775, 23.646], [9.887, 9.647, 22.19], [8.133, 1.81, 23.285], [3.007, 7.143, 19.875], [8.133, 7.059, 23.282], [1.12, 0.84, 19.605], [2.902, 4.62, 20.076], [2.95, 1.957, 19.902], [4.634, 1.812, 23.279], [4.633, 3.278, 21.89], [4.612, 0.831, 19.545], [6.243, 4.59, 19.915], [9.884, 8.212, 23.717], [1.334, 4.868, 17.968], [8.029, 0.873, 19.544], [6.382, 8.214, 23.704], [4.768, 6.139, 19.5], [4.634, 7.064, 23.274], [6.455, 7.164, 20.085], [6.382, 2.964, 23.714], [6.35, 1.984, 19.662], [1.13, 3.275, 21.889], [9.881, 5.77, 23.652], [8.14, 8.524, 21.892], [9.986, 8.955, 18.082], [9.879, 4.394, 22.182], [9.881, 2.962, 23.71], [4.716, 7.824, 18.267], [9.976, 4.959, 19.944], [7.964, 5.823, 19.538], [2.881, 4.395, 22.182], [6.329, 9.898, 19.89], [2.888, 8.214, 23.703], [2.866, 8.684, 18.48], [9.888, 0.522, 23.661], [10.138, 3.582, 18.232], [1.215, 10.102, 18.014], [2.882, 2.963, 23.709], [2.887, 9.647, 22.178], [8.14, 0.548, 21.704], [4.635, 5.799, 21.697], [2.348, 7.862, 16.666], [1.132, 1.811, 23.281], [2.889, 0.523, 23.646], [1.221, 2.293, 18.183], [5.708, 1.011, 15.509], [4.104, 10.292, 17.876], [6.306, 3.463, 18.019], [6.384, 4.396, 22.184], [8.131, 3.271, 21.89], [1.131, 7.061, 23.281], [9.906, 9.986, 19.986], [0.477, 8.902, 13.055], [8.132, 5.798, 21.7], [1.326, 6.009, 19.673], [4.267, 4.895, 17.843], [2.833, 9.946, 20.106], [1.13, 0.552, 21.7], [10.138, 8.722, 15.993], [6.391, 9.647, 22.179], [6.686, 8.368, 18.382], [7.529, 1.847, 17.402], [2.958, 5.856, 15.895], [7.825, 6.623, 14.918], [8.311, 0.381, 15.068], [6.647, 6.221, 17.777], [1.245, 7.287, 12.65], [2.334, 2.859, 15.868], [7.07, 0.221, 16.335], [4.911, 6.313, 15.288], [8.413, 8.625, 14.425], [8.238, 4.222, 18.271], [1.424, 8.734, 15.315], [1.368, 4.921, 14.736], [6.784, 8.864, 16.309], [2.023, 7.273, 14.26], [3.669, 1.048, 16.055], [4.53, 2.31, 17.875], [6.511, 5.923, 15.885], [10.124, 3.376, 16.177], [8.188, 2.686, 15.08], [2.248, 10.222, 15.105], [8.648, 7.523, 18.677]]}, "structure_after_r2SCAN": {"cell_angstrom": [10.5, 10.5, 29.0], "elements": "O O Si O O O O Si O O O Si O O O Si O Si Si O O O O O O O Si O Si Si O O O Si O O Si O Si O Si O O O O Si O O Si O Si O O O O Si O O Si O O Si Si O O Si Si O Si Si O O O O Hf O O O O O O O O O Hf Hf O Hf Hf O O Hf O Hf O O O Hf O Hf Hf O O O O O O Hf Hf O O O Hf Hf O O Hf O Hf O O Hf O O O Hf O O O O Hf Hf O Hf O O O Hf O O O O Hf Hf O Tb O O O Ti O Ti O Tb O Ti O O O Tb O Ti O Tb O O", "tags": "1000100110000110010010110010011010101111100110011111001110000100111100112212111222122212111221121121212122212211121212112222122111122211211121211111111111111111111111", "positions_angstrom": [[6.504, 8.995, 9.963], [10.329, 9.98, 5.508], [3.38, 1.358, 6.211], [6.757, 5.049, 8.405], [0.318, 9.547, 10.302], [6.169, 8.656, 5.708], [4.841, 9.188, 7.89], [3.761, 8.784, 11.675], [5.229, 5.032, 12.686], [3.032, 5.545, 5.283], [8.821, 7.913, 5.584], [7.364, 7.682, 6.252], [7.902, 3.769, 6.436], [8.743, 7.422, 10.012], [3.374, 1.715, 10.404], [0.332, 0.782, 6.327], [10.494, 8.426, 7.616], [4.339, 2.013, 9.139], [10.331, 9.633, 8.706], [9.469, 2.91, 8.432], [8.977, 4.819, 10.383], [4.723, 3.605, 9.032], [5.262, 5.98, 10.283], [5.516, 0.875, 9.314], [10.488, 4.592, 6.728], [1.016, 7.548, 5.318], [10.056, 3.786, 9.743], [3.54, 8.05, 5.946], [9.413, 3.357, 6.872], [5.692, 6.361, 11.819], [0.226, 3.117, 13.683], [0.295, 0.471, 7.93], [0.192, 2.924, 10.967], [10.304, 8.426, 5.986], [4.967, 7.782, 12.196], [1.853, 0.997, 5.891], [10.133, 9.806, 11.803], [7.332, 6.384, 11.892], [3.595, 1.41, 11.974], [7.235, 3.316, 13.202], [0.67, 2.242, 12.352], [9.912, 2.078, 6.004], [6.963, 6.157, 5.948], [6.452, 3.685, 10.805], [0.824, 4.663, 9.197], [3.625, 4.202, 6.049], [1.872, 6.428, 7.449], [2.42, 7.825, 11.607], [7.852, 8.51, 9.239], [3.963, 9.28, 10.166], [5.825, 4.601, 9.631], [10.498, 0.794, 12.34], [3.558, 1.579, 7.818], [3.666, 2.724, 5.36], [4.84, 2.321, 12.504], [5.239, 9.759, 9.321], [3.699, 10.303, 12.4], [4.324, 0.111, 5.744], [2.386, 6.914, 5.965], [5.187, 4.408, 6.417], [7.48, 7.823, 7.851], [8.78, 6.262, 11.13], [4.714, 9.126, 6.289], [2.556, 3.998, 7.273], [8.605, 9.492, 12.091], [0.913, 4.164, 14.787], [5.934, 3.554, 12.349], [2.265, 2.077, 12.638], [6.7, 4.818, 6.794], [1.29, 4.928, 7.684], [10.085, 6.508, 12.066], [8.729, 9.819, 8.916], [6.273, 6.44, 23.369], [1.023, 9.194, 21.609], [2.796, 4.074, 18.182], [1.015, 6.466, 21.417], [0.696, 8.384, 18.665], [9.608, 2.695, 19.21], [6.533, 4.611, 15.832], [4.527, 9.196, 21.597], [4.526, 1.221, 21.412], [6.274, 1.19, 23.365], [8.038, 10.615, 17.784], [2.771, 6.441, 23.363], [9.776, 10.314, 21.906], [8.021, 2.477, 23.002], [2.916, 7.799, 19.587], [8.022, 7.726, 22.999], [0.998, 1.502, 19.311], [2.803, 5.284, 19.806], [2.828, 2.616, 19.619], [4.523, 2.478, 22.996], [4.522, 3.944, 21.606], [4.494, 1.473, 19.262], [6.156, 5.227, 19.66], [9.773, 8.878, 23.434], [1.26, 5.548, 17.706], [7.93, 1.523, 19.25], [6.271, 8.881, 23.421], [4.673, 6.792, 19.238], [4.523, 7.731, 22.99], [6.366, 7.796, 19.826], [6.271, 3.631, 23.43], [6.24, 2.629, 19.4], [1.019, 3.942, 21.606], [9.77, 6.437, 23.369], [8.029, 9.191, 21.609], [9.885, 9.585, 17.822], [9.768, 5.06, 21.899], [9.77, 3.629, 23.427], [4.632, 8.466, 17.997], [9.886, 5.6, 19.654], [7.878, 6.443, 19.259], [2.77, 5.062, 21.899], [6.21, 10.551, 19.609], [2.776, 8.88, 23.42], [2.766, 9.33, 18.19], [9.776, 1.188, 23.378], [10.075, 4.274, 17.943], [1.097, 10.759, 17.751], [2.77, 3.63, 23.426], [2.776, 10.313, 21.895], [8.028, 1.215, 21.421], [4.524, 6.466, 21.414], [2.197, 8.345, 16.504], [1.021, 2.477, 22.998], [2.777, 1.189, 23.363], [1.132, 2.946, 17.842], [5.567, 1.542, 15.272], [3.975, 10.946, 17.584], [6.186, 4.095, 17.789], [6.273, 5.062, 21.9], [8.019, 3.937, 21.606], [1.02, 7.728, 22.998], [9.78, 10.669, 19.713], [0.329, 8.899, 13.087], [8.02, 6.465, 21.417], [1.233, 6.687, 19.404], [4.22, 5.509, 17.606], [2.735, 10.604, 19.823], [1.018, 1.219, 21.417], [10.1, 9.239, 15.8], [6.28, 10.313, 21.895], [6.593, 8.991, 18.147], [7.412, 2.433, 17.148], [2.972, 6.395, 15.64], [7.859, 7.099, 14.751], [8.241, 0.934, 14.902], [6.551, 6.808, 17.552], [1.181, 7.191, 12.773], [2.317, 3.792, 15.576], [6.941, 0.76, 16.081], [4.906, 6.894, 15.015], [8.412, 9.125, 14.264], [8.155, 4.826, 17.976], [1.378, 9.227, 15.045], [1.3, 5.585, 14.088], [6.711, 9.4, 16.066], [2.286, 7.866, 14.125], [3.536, 1.734, 15.775], [4.414, 2.947, 17.606], [6.48, 6.494, 15.675], [10.124, 4.224, 15.843], [8.164, 3.248, 15.016], [2.147, 10.759, 14.976], [8.551, 8.136, 18.41]]}, "notes_on_the_results": {"known_limit": "Where our DFT code holds a lanthanide's 4f shell in the core, it uses pslibrary's PAW files with an added f projector. That projector was set by agreement with VASP, so a repeat in VASP isn't wholly independent. "}, "run_times": ["melt and quench of 2 cells with the learned potential PET-MAD, 64 runs (166 atoms): 2,041 to 7,983 s each on 4 vCPUs (AMD EPYC, Intel Xeon).", "r²SCAN relaxation in our DFT code, 128 runs (166 atoms): 125 to 1,268 s each on 16 vCPUs (AMD EPYC, Intel Xeon).", "HSE06 single point in our DFT code, 4 runs (166 atoms): 578 to 921 s each on 16 vCPUs (AMD EPYC, Intel Xeon)."]}